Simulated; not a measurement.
{"formula": "BaCaI4", "space_group": "P2/m", "property": "band gap", "method": {"name": "HSE06, without phonons or spin–orbit coupling, but for the values that name the coupling", "program": "dft"}, "notes": ["The change that spin–orbit coupling makes to the gap is from HSE06 made self-consistent with it."], "caution": "The crystal's structure or ground state is in some doubt; see the notes after the results.", "structure": {"cell": {"a": 6.923, "b": 4.719, "c": 8.372, "beta": 91.04}, "sites": [["Ba", "1a", 0, 0, 0], ["Ca", "1f", 0, 0.5, 0.5], ["I", "2m", 0.2491, 0, 0.3573], ["I", "2n", 0.2681, 0.5, 0.8079]], "relaxed_in": "r²SCAN+rVV10", "starting_structure": "a calculated one from the Alexandria database"}, "values": {"band_gap_eV": 4.21, "gap_type": "direct", "valence_top_at": "Γ", "conduction_bottom_at": "Γ", "least_direct_gap_eV": 4.21, "band_gap_with_spin_orbit_eV": 3.95, "least_direct_gap_with_spin_orbit_eV": 3.95}, "ground_state": {"method": "r²SCAN+rVV10", "program": "dft", "energy_above_hull_meV_per_atom": 70, "band_gap_eV": 3.61, "band_gap_with_spin_orbit_eV": 3.37, "magnetic_order": "none"}, "notes_on_the_results": {"notes": ["The remaining notes are on the crystal's structure and ground state.", "Another structure of this formula, one from the Materials Project in space group P2/c, lies 28 meV per atom below the crystal."], "on_the_method": {"known_error": "In our tests on ten ionic halides to which it gave 4 to 6 eV, HSE06 was 1.1 to 2.6 eV narrower than the measured band gap."}}, "run_times": {"this_property": ["HSE06 single point with band energies (6 atoms, 24 k-points, bands at 3 k-points): 9 s on 16 vCPUs (Intel Xeon).", "HSE06 single point (6 atoms, 18 k-points): 5 s on 16 vCPUs (Intel Xeon).", "HSE06+SOC single point (6 atoms, 18 k-points): 33 s on 16 vCPUs (Intel Xeon).", "Together these used 13 vCPU-minutes."]}}